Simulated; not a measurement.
{"film": "amorphous In–Ga–Zn oxide (In:Ga:Zn = 1:3:2)", "defect": "one added H", "method": "Plane-wave PAW DFT in VASP 6.6.1, with the potentials In_d, Ga_d_GW, Zn, O and H, at 450 eV, in a periodic amorphous cell of about 72 metal atoms, made self-consistent at the one k-point (¼, ¼, ¼). Each run begins with a rough one in PBEsol, which in a charged cell gives a BRMIX warning, as it starts from neutral atoms. Every run is a single point at a structure that r²SCAN relaxed in our DFT code, in a cell that a learned potential had quenched. A defect's structure is a minimum from a search about one site. It needn't be the lowest there, nor its charge the stable one. The cell has one defect for about 100 O, and a uniform background cancels any charge. Its O are matched to the perfect film's by the least movement, which also names any vacant site, and a distance from the defect is from the nearest of that site and its H. r²SCAN and LAK are meta-GGAs, and HSE06 is a screened hybrid. A shift is a core electron's binding energy, as XPS sees it, less its element's mean in the perfect cell. An initial-state shift has no hole, and is that of the depth of r²SCAN's 1s level, for the metals too. A shift with the hole comes from the cost in total energy of taking an electron from one atom's O 1s, In 3d, Ga 2p or Zn 2p shell and out of the cell, while the valence electrons relax, without spin, and the atoms and the other core electrons are held. That cost less the 1s level's depth is set against its mean over eight O, or two atoms of that metal, drawn at random from the perfect cell, and the difference is added to the initial-state shift. A defect's cell is aligned with the perfect one on the levels of the half of the atoms that lie furthest from the defect. The atoms described are any hydroxyl's O, the nearest metal to any H on metal and, where electrons are trapped, the nearby metal or pair of metals whose spheres gain most s electrons in r²SCAN. Beside an H, those must also match the metals that hold the electrons in our DFT code. If that leaves no O or no metal, the most changed one is added, which is that within 4 Å whose 1s level the defect moves most, up or down. In, Ga and Zn count as bonded to O within 2.65, 2.35 and 2.5 Å, and to H within 2.45, 2.2 and 2.25, and H to O within 1.3.", "film's_making": "The film is modelled by 8 cubic, periodic and stoichiometric cells of 168 atoms, with no surface and no hydrogen of their own. A learned potential cooled each from a melt, at 10 K/ps from 1,900 to 700 K, at no pressure. r²SCAN relaxed the cells to zero pressure, though a cube keeps a shear stress of about 1 GPa, and aged them: it put a vacancy (neutral, and +2) or a proton at each O, or a hydride beside each metal atom, relaxed, undid that and relaxed again, and kept any form that was over 0.04 eV lower with no O–O or metal–metal bond. A wider search can still find lower ones. A sputtered or ALD film isn't made so, and its structure may differ.", "known_errors": "An initial-state shift can have the wrong sign beside a defect: in our first 450 or so defects, r²SCAN's hole added 0.4 to 1.0 eV at a hydroxyl, and took 0.3 to 1.0 eV from a metal with trapped electrons, 0.2 ± 0.1 from a hydride's metal and 0.1 ± 0.2 from an O beside a vacancy. Beside a charged defect that was alone, with no free carriers, the shifts would be roughly 0.2 eV higher for each positive charge and lower for each negative one, which can be 100% of them, and that isn't added. The few drawn atoms leave the zero of the shifts with a hole unsure by about 0.04 eV, or 8% of a shift of 0.5 eV. In five defects' cells, a cutoff of 600 eV or four k-points moved r²SCAN's shifts by at most 0.01 eV, or 2% of their mean size. Between gases, such shifts were within about 5% of those of PySCF with all electrons, though each metal had only two or three gases. No larger cell was tried, and no second code has repeated a film.", "lab_check": "Against hydroxyls' measured O 1s shifts in eight crystalline hydroxides and oxyhydroxides, r²SCAN's were 14% (0.16 eV) off on average, mostly too small, which passes our bar of 25%. LAK's and HSE06's were 12% off. In amorphous InGaZnO₄, ZnGa₂O₄ and ZnAl₂O₄, seven separations of O 1s from a metal's line, less the same in that metal's own oxide, were 92% (0.23 eV) off in r²SCAN, which misses that bar, though the sources themselves scatter by 0.1 to 0.3 eV. The shifts of metal–metal bonds in GaSe and InSe had the right sign and were 33% too small, but are too few for a test. No shift at a vacancy or a hydride was checked.", "series": "XPS shifts: added H atoms in amorphous In–Ga–Zn oxide (In:Ga:Zn = 1:3:2)", "cell": {"name": "cell 4, site 145", "atoms_with_no_defect": "In12 Ga36 Zn24 O96", "side_Å": 12.92, "film's_density_g/cm³": 5.48}, "charge": "+1", "hydrogen_is": "a hydroxyl", "atoms_within_4_Å_of_the_defect_or_described_below,_by_their_numbers_in_this_cell,_xyz_in_Å": "H 168: 0.00 0.00 0.00; O 113: -0.23 -0.92 0.31; O 125: 0.17 1.51 -0.68; Ga 24: 0.41 -2.11 -1.03; Ga 16: 0.63 2.19 1.01; Ga 35: -1.93 -0.96 1.26; O 128: -0.01 1.18 2.38; Ga 20: -1.47 1.74 -1.51; O 145: 2.74 0.07 -0.43; O 86: -2.38 0.15 -1.78; O 106: -2.69 0.72 1.19; O 123: 1.63 -1.59 -2.29; In 1: 2.25 1.79 -1.50; O 122: 2.44 2.26 0.86; Ga 37: 0.23 -0.28 3.44; O 117: -0.95 -2.64 -2.04; Zn 65: 0.49 -3.01 1.74; O 77: 1.19 -3.36 0.05; O 98: 1.29 -1.67 2.89; O 150: -1.44 -1.03 3.13; O 89: -2.25 -2.71 0.77; O 144: -0.56 3.55 1.29; In 11: -1.94 2.19 2.58", "atoms": [{"line": "O 1s of atom 113", "is": "a hydroxyl's O", "neighbours_(and_how_many_O_each_metal_has)": "Ga at 1.91 Å (4 O), Ga at 1.95 Å (4 O); H at 0.993 Å", "from_the_defect_Å": 0.99, "in_the_perfect_film": "Ga at 1.85 Å (4 O), Ga at 1.85 Å (4 O), Zn at 2.06 Å (4 O)", "moved_from_there_Å": 0.37, "initial-state_shift_in_r²SCAN_eV": 0.86, "of_which_the_change_from_the_perfect_film_eV": 1.42, "shift_with_the_hole_eV": {"r²SCAN": 1.41, "LAK": 1.53, "HSE06": 1.42}}, {"line": "Zn 2p of atom 65", "is": "the most changed metal within 4 Å", "neighbours": "O at 1.86, 1.93 and 1.95 Å; nearest metal Ga at 2.91 Å", "from_the_defect_Å": 3.51, "in_the_perfect_film": "O at 1.91, 1.98, 1.99 and 2.06 Å; nearest metal Ga at 2.71 Å", "moved_from_there_Å": 0.25, "initial-state_shift_in_r²SCAN_eV": 0.92, "of_which_the_change_from_the_perfect_film_eV": 0.76, "shift_with_the_hole_eV": {"r²SCAN": 0.82, "LAK": 0.83, "HSE06": 0.86}}], "other_atoms_within_4_Å": {"columns": "the atom (and its neighbours), its distance from the defect in Å, its initial-state shift in r²SCAN, and the change in that from the perfect film, in eV", "rows": ["O 125 (InGa2) 1.66 0.51 0.39", "Ga 24 (4 O) 2.39 -0.11 0.41", "Ga 16 (4 O) 2.49 0.09 0.16", "Ga 35 (4 O) 2.50 0.43 0.52", "O 128 (InGa2) 2.66 0.14 0.12", "Ga 20 (4 O) 2.73 0.12 0.11", "O 145 (In2Ga) 2.78 -0.13 0.18", "O 86 (In2Ga) 2.97 -0.45 0.05", "O 106 (In2Ga) 3.03 0.17 0.15", "O 123 (InGa2) 3.23 0.27 0.22", "In 1 (6 O) 3.24 0.34 0.14", "O 122 (InGa2Zn) 3.43 0.28 0.10", "Ga 37 (4 O) 3.46 0.17 0.14", "O 117 (In2Ga) 3.47 -0.46 0.18", "O 77 (GaZn2) 3.56 0.15 0.57", "O 98 (Ga2Zn) 3.58 0.52 0.17", "O 150 (Ga2Zn) 3.60 0.21 0.22", "O 89 (InGaZn) 3.60 -0.20 0.39", "O 144 (InGa2) 3.82 0.13 0.16", "In 11 (6 O) 3.90 0.73 0.10"]}, "initial-state_shifts_in_r²SCAN_of_the_cell's_95_O_other_than_a_hydroxyl's": {"mean_change_from_the_perfect_film_of_the_13_within_4_Å_eV": 0.22, "greatest_eV": {"here": 1.03, "at_the_same_sites_in_the_perfect_film": 0.98}, "number_over_+0.8_eV": {"here": 2, "at_the_same_sites_in_the_perfect_film": 1}}, "rough_addition_to_the_shifts_beside_the_defect_if_it_were_alone,_with_no_background_or_free_carriers,_as_a_point_charge_in_the_film's_calculated_static_permittivity_eV": 0.23, "mean_seconds_for_one_hole_on_16_vCPUs,_with_the_last_two_starting_from_r²SCAN's_orbitals": {"the start in PBEsol": 228, "r²SCAN": 380, "LAK": 342, "HSE06": 2348}, "run_times": ["r²SCAN ground state, with core levels and field gradients, in VASP, 2 runs (168 to 169 atoms): 518 to 820 s each on 16 vCPUs (Intel Xeon).", "single points with a core hole in r²SCAN, then LAK, then HSE06, in VASP, 2 runs (169 atoms): 2,901 to 3,701 s each on 16 vCPUs (Intel Xeon).", "LAK ground state, with core levels and field gradients, in VASP (169 atoms): 1,030 s on 16 vCPUs (AMD EPYC).", "HSE06 ground state, with core levels and field gradients, in VASP (169 atoms): 4,416 s on 16 vCPUs (AMD EPYC)."]}